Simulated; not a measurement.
{"formula": "K2O2", "space_group": "Cmce", "property": "relaxed structure and ground state", "method": {"name": "PBE", "program": "dft", "in_general": "The crystal is relaxed with density functional theory in a plane-wave PAW code, using PBE, a GGA functional, with spin. DFT starts from a learned potential's guess (PET-MAD or PET-OMat) where that lies near the starting structure, and from the starting structure too where the guess goes far. A few collinear magnetic orders are tried wherever a moment survives, and the relaxation keeps the starting symmetry unless such an order lowers it. All this is at 0 K, for perfectly ordered crystals, without zero-point energy, spin–orbit coupling, a Hubbard U or long-range dispersion forces."}, "notes": ["Its formula, as written here, counts as 2 formula units."], "structure": {"cell": {"a": 6.81, "b": 7.064, "c": 6.554}, "sites": [["K", "8e", 0.25, 0.1592, 0.25], ["O", "8f", 0, 0.0863, 0.5691]], "relaxed_in": "PBE", "starting_structure": "a measured one from the Crystallography Open Database", "before_relaxation": {"space_group": "Cmce", "cell": {"a": 6.736, "b": 7.001, "c": 6.479}, "sites": [["K", "8e", 0.25, 0.16, 0.25], ["O", "8f", 0, 0.088, 0.566]]}}, "values": {"volume_Å3_per_atom": 19.71, "density_g_per_cm3": 2.32, "formation_energy_eV_per_atom": -1.048, "band_gap_eV": 2.37, "least_direct_gap_eV": 2.45, "magnetic_order": "none"}, "measured": ["Measured at an unlisted temperature: a = 6.736 Å, b = 7.001 Å and c = 6.479 Å (Wyckoff, Crystal Structures, volume 1, 1963; COD 9008989). The relaxed volume is 3.2% larger. In the measured cell, the relaxed fractional coordinates put every atom within 0.03 Å of its measured place."], "notes_on_the_results": {"notes": ["Relaxed K₂O₂ (its formula unit is taken as KO): space group Cmce, 8 atoms in the primitive cell, 19.71 Å³ per atom, 2.32 g/cm³", "Neighbours: K has 6 O (2 at 2.70, 2 at 2.74 and 2 at 2.75 Å). O has 1 O at 1.52 Å and 6 K (2 at 2.70, 2 at 2.74 and 2 at 2.75 Å). The shortest K–K distance is 3.41 Å.", "Formation energy: −1.048 eV per atom, from bcc K (space group Im-3m) and O₂ molecules.", "Magnetism: no moments survive from a start with parallel spins.", "Band gap (PBE): 2.37 eV, indirect, from the zone-boundary point k = (0, 1, 0) to a point near k = (0, 0.31, 0). The least direct gap is 2.45 eV, at a point near k = (0, 0.33, 0). Here k is in the reciprocal axes of the conventional cell."]}, "run_times": {"this_calculation": ["PBE single point, 2 runs (8 atoms): 4 s (72 k-points, spin-polarised) and 6 s (256 k-points) on 4 vCPUs (AMD EPYC).", "PBE relaxation (8 atoms, 72 k-points, 6 steps): 6 s on 4 vCPUs (AMD EPYC).", "PBE single point with band energies, 2 runs (8 atoms, 72 k-points): 4 s (bands at 12 k-points) and 9 s (bands at 92 k-points) on 4 vCPUs (AMD EPYC).", "Together these used 1.9 vCPU-minutes."]}}